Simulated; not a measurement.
{"formula": "C7H16F3NO3S", "space_group": "P-1", "property": "orbital make-up of the electronic states", "method": {"name": "r²SCAN+rVV10, with Löwdin's projections of the states", "program": "our DFT code", "known_error": "In our tests on 61 crystals, our DFT code and VASP agreed within 0.05 eV on a centre and 1 point on a share nine times in ten, but another choice of orbitals often changes a share by 10 to 60% of itself, and typically moves a centre by 0.1 eV, or by 0.3 for an early metal's d and 0.7 for a metal's p."}, "notes": ["Our DFT code projects the states on free atoms' orbitals, made orthogonal by Löwdin's method, and our own script averages over energy, so counts and shares are approximate.", "A shell's centre is the mean energy of the middle 80% of its filled states, over all its element's atoms, and its marks are the means around their 10% and 90% points. Its count includes its share of the bonds, so a formally empty shell has one too.", "Energies are from the valence-band top, and states are counted down to −12 eV. A shell may have gaps between its marks, so its centre is a mean and needn't be a level. Weight in a distant band can pull a mark far out, and the centre too.", "The shares of the highest filled and the lowest empty state are means over any states that are degenerate with them. Those within 0.3 eV can differ, since a flatter band nearby can outweigh that state.", "The remaining notes are on the crystal's structure and ground state.", "In a crystal of molecules, the gap in r²SCAN+rVV10 was typically 35 to 45% narrower than by G₀W₀ in our tests."], "caution": "Some of these results are doubtful; see the notes after them.", "values": {"filled_shells": {"C 2p": {"electrons_per_atom": 2.9, "centre_eV": -3.7, "lower_mark_eV": -8.4, "upper_mark_eV": -1.6}, "H 1s": {"electrons_per_atom": 0.7, "centre_eV": -4.34, "lower_mark_eV": -10.2, "upper_mark_eV": -1.7}, "O 2p": {"electrons_per_atom": 4.8, "centre_eV": -2.37, "lower_mark_eV": -5.9, "upper_mark_eV": -0.3}, "N 2p": {"electrons_per_atom": 3.7, "centre_eV": -6.15, "lower_mark_eV": -8.8, "upper_mark_eV": -2.1}, "S 3p": {"electrons_per_atom": 1.4, "centre_eV": -5.62, "lower_mark_eV": -9.4, "upper_mark_eV": -3.9}, "F 2p": {"electrons_per_atom": 5.1, "centre_eV": -5.44, "lower_mark_eV": -8.9, "upper_mark_eV": -3.5}}, "shares_within_0.3_eV_of_the_valence_band_top_percent": {"O 2p": 96, "C 2p": 1, "N 2p": 1, "H 1s": 1, "the rest": 1}, "shares_within_0.3_eV_of_the_conduction_band_bottom_percent": {"H 1s": 37, "C 2p": 8, "S 3p": 3, "O 2p": 3, "F 2p": 1, "the rest": 49}, "shares_of_the_highest_filled_state_percent": {"O 2p": 95, "C 2p": 2, "N 2p": 2, "H 1s": 1, "the rest": 1}, "shares_of_the_lowest_empty_state_percent": {"H 1s": 38, "C 2p": 8, "S 3p": 3, "O 2p": 3, "the rest": 48}}, "structure": {"cell": {"a": 7.663, "b": 8.558, "c": 8.741, "alpha": 89.52, "beta": 93.59, "gamma": 90.39}, "sites": [["C", "2i", 0.1142, 0.2513, 0.2335], ["C", "2i", 0.218, 0.3997, 0.7462], ["C", "2i", 0.2189, 0.7899, 0.3855], ["C", "2i", 0.2534, 0.7483, 0.1029], ["C", "2i", 0.2842, 0.1212, 0.8306], ["C", "2i", 0.3377, 0.8066, 0.2534], ["C", "2i", 0.355, 0.2855, 0.8111], ["H", "2i", 0.1111, 0.4053, 0.8225], ["H", "2i", 0.1013, 0.8591, 0.3617], ["H", "2i", 0.1315, 0.8113, 0.0787], ["H", "2i", 0.1755, 0.1242, 0.905], ["H", "2i", 0.1644, 0.3626, 0.6334], ["H", "2i", 0.1803, 0.6679, 0.4008], ["H", "2i", 0.2366, 0.0734, 0.7199], ["H", "2i", 0.222, 0.6238, 0.1103], ["H", "2i", 0.2729, 0.517, 0.7351], ["H", "2i", 0.2835, 0.8324, 0.4921], ["H", "2i", 0.335, 0.7679, 0.0067], ["H", "2i", 0.3821, 0.0421, 0.8828], ["H", "2i", 0.379, 0.928, 0.2426], ["H", "2i", 0.4125, 0.328, 0.9203], ["H", "2i", 0.4465, 0.2387, 0.5996], ["H", "2i", 0.4644, 0.6019, 0.3202], ["O", "2i", 0.3507, 0.1428, 0.4311], ["O", "2i", 0.367, 0.4176, 0.3609], ["O", "2i", 0.4407, 0.2173, 0.1761], ["N", "2i", 0.499, 0.2842, 0.7019], ["S", "2i", 0.345, 0.2577, 0.3071], ["F", "2i", 0.0073, 0.2886, 0.3422], ["F", "2i", 0.0702, 0.1082, 0.1824], ["F", "2i", 0.0873, 0.3524, 0.1162]], "relaxed_in": "r²SCAN+rVV10", "starting_structure": "a measured one from the Crystallography Open Database"}, "ground_state": {"method": "r²SCAN+rVV10", "program": "our DFT code", "energy_above_hull_meV_per_atom": 180, "magnetic_order": "none"}, "notes_on_the_results": {"notes": ["What a shell has below the lowest energy that is counted, as in the 2s bands of N, O and F, is left out, so its count can be short. That limit may run through a band here, so the marks and centres of H 1s may depend on it.", "The rest of the states lies in shells that aren't named, such as most elements' outer s, or in no orbital, as between the atoms. At the conduction-band bottom it is so large that the named shells are a poor description.", "The remaining notes are on the crystal's structure and ground state.", "Its volume ends 8% smaller than in the measured structure from which it began. The calculation leaves out thermal and zero-point expansion."]}, "run_times": {"this_property": ["Our DFT code, r²SCAN+rVV10 single point with density of states (62 atoms, 36 k-points, 392-point k-mesh for the density of states): 1.7 min on 16 vCPUs (AMD EPYC)."]}}